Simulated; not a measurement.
{"formula": "Ba2CaPd3O6", "space_group": "Fmmm", "property": "point defect", "of": {"defect": "N on O's site", "site": ["O", "16m", 0, 0.1175, 0.1947]}, "method": {"name": "HSE06 supercell at one k-point, with the atoms held where r²SCAN left them after a search in PBEsol, and corrected for its size", "program": "VASP 6.6.1, with our DFT code for the band gap and the permittivities, and pydefect 0.10.1 for the correction"}, "notes": ["Charges from +1 to −1 were calculated, in a supercell of 96 atoms whose images lie 11.5 Å apart. There, at one mean-value k-point, away from Γ, VASP relaxed nine defect structures with PBEsol, and then, with r²SCAN, the best at each charge that the defect held. A relaxation stops, often at its first step in the second functional, once it is predicted to gain under 4 meV more in the first or 8 meV in the second, and that gain is counted. One that runs out of steps may have up to 50 meV left. The size correction (after Kumagai and Oba) uses a static permittivity of 12 to 67 by axis. Of two sites it is on the one that is lowest at a charge of −1, by 0.10 eV in PBEsol. Its other charges were started only there, and on another site its levels may differ.", "Only the nearest neighbours are listed, so longer bonds may be left out.", "In such a compound of Pd, HSE06's gap may be too wide as well as too narrow, and the levels' depths err with it.", "The remaining notes are on the crystal's structure and ground state.", "In our tests on compounds of Rh, Ir, Pd, Pt or Au with oxygen or a halogen, the gap in r²SCAN was typically 30 to 50% narrower than HSE06's, which may itself be too wide."], "caution": "Some of these results are doubtful; see the notes after them.", "values": {"host_band_gap_eV": 3.06, "stable_charges": [0, -1], "transition_levels": [{"charges": "0/-1", "above_valence_band_eV": 1.39, "below_conduction_band_eV": 1.67}]}, "structure": {"cell": {"a": 8.768, "b": 11.472, "c": 15.015}, "sites": [["Ba", "8f", 0.25, 0.25, 0.25], ["Ba", "8h", 0, 0.2319, 0], ["Ca", "8i", 0, 0, 0.3291], ["Pd", "8g", 0.3257, 0, 0], ["Pd", "16n", 0.1584, 0, 0.1516], ["O", "16m", 0, 0.1175, 0.1947], ["O", "32p", 0.1875, 0.1171, 0.3986]], "relaxed_in": "r²SCAN", "starting_structure": "a measured one from the Crystallography Open Database"}, "ground_state": {"method": "r²SCAN", "program": "our DFT code", "energy_above_hull_meV_per_atom": 0, "magnetic_order": "none"}, "notes_on_the_results": {"notes": ["VASP then ran HSE06 on four of the defect's structures and on the perfect cell, with the atoms held. Those are the states that were stable in r²SCAN or might become so, and the hybrid hasn't tested any other charge. The valence-band top is the perfect cell's highest level, moved by r²SCAN's step from its k-point to the true top, and the gap of 3.1 eV is HSE06's by our DFT code.", "As the Fermi level rises through the gap, the defect's charge goes from 0 to −1. (0/−1) lies 1.39 eV above the valence-band top and 1.67 eV below the conduction-band bottom. No positive state was found to be stable in the gap (though the crossing (+1/0) lies only 0.27 eV inside the valence band).", "Counting from the valence-band top, the study from r²SCAN's energies, in the same gap, has (+1/0) at 0.61 eV; (0/−1) at 1.47 eV.", "At a charge of −1, it has 2 Pd at 2.00 Å, 1 Ca at 2.50 Å and 2 Ba at 2.78 Å, where O had 2 Pd at 2.04 Å, 1 Ca at 2.43 Å and 2 Ba at 2.79 Å. At a charge of 0, with one unpaired electron and 63% of the atoms' spin on one N, it has 2 Pd at 1.94 Å, 1 Ca at 2.54 Å and 2 Ba at 2.91 Å, where O had 2 Pd at 2.04 Å, 1 Ca at 2.43 Å and 2 Ba at 2.79 Å.", "At a charge of +1, HSE06 leaves a force of 1.2 eV/Å, net of any in the perfect cell, on an atom of a localised state that misses being stable by 0.27 eV, so that state might gain up to some tenths of an eV by relaxing."], "on_the_method": {"known_error": "Only two deep acceptors' levels were checked, which were 0.06 and 0.13 eV deeper than measured."}}, "run_times": {"this_property": ["Our DFT code, r²SCAN single point (24 atoms, 32 k-points): 20 s on 4 vCPUs (Intel Xeon).", "Our DFT code, HSE06 single point with band energies (24 atoms, 32 k-points, bands at 5 k-points): 2.7 min on 16 vCPUs (AMD EPYC).", "Our DFT code, r²SCAN single point with band energies (24 atoms, 63 k-points, bands at 4 k-points): 27 s on 4 vCPUs (Intel Xeon).", "Our DFT code, r²SCAN DFPT Γ-point phonons, permittivity and Born charges with their ground state (24 atoms, 45 k-points, further k-points of its own for the field's response): 1.9 min on 16 vCPUs (AMD EPYC).", "Our DFT code, r²SCAN DFPT Γ-point phonons with their ground state (24 atoms, 189 k-points): 3.7 min on 16 vCPUs (AMD EPYC).", "pydefect, finite-size charge corrections, 16 runs: 2 to 3 s each on 4 vCPUs, summing to 36 s.", "Its runs, timed or not, include those on the perfect crystal, and the semilocal search for the defect's structures."]}}